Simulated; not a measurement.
{"series": "Fluorite oxides with 2 Lu on cation sites and 1 anion vacancy, in a cell of 32 formula units, stress-free", "what_changes": "the host", "about": "These values are gathered from the members' own records, and the series may have further members that aren't given here. A pair of members is compared in the methods that have both. The methods disagree on it if two put it in opposite orders, each by more than any stated margin, and it's otherwise too close to tell if one is within that margin. Signs are counted likewise. A percentage is null where the mean size is within the margin. Agreement between methods doesn't show that they're right.", "quantities": [{"quantity": "the monoclinic (P2₁/c) phase's energy over the polar phase's, in meV per formula unit", "methods_and_checks": ["DFT, from structures that the learned potential PET-MAD proposed. Each semilocal functional has its own relaxations, and any other method is a single point on those of r²SCAN+rVV10. The nearest checks against measurements follow, for r²SCAN+rVV10. The tetragonal phase's energy over the monoclinic's at 0 K, against the heats of that change in hot HfO2 and ZrO2: 28% too high on 2 values (mark 30%); the change is 98% off. This missed our marks. Whether the dopants with which one lab found a high remanent polarisation (Y, La, Sr, Ba, Nd, Sm and Er) favour polar over monoclinic HfO2, at 6.25%, more than those with a low one (Al, Ga, In, Mg, Co and Ni): 42 of 42 pairs go the right way. This met our marks. The order within either group wasn't tested. Which way HfO2's phases move with more Y, Sr, Ba, Mg or Ce, against experiment: 5 of 6 go the right way. This met our marks. The wrong one is Mg's."], "members": [{"member": "Hf0.5Zr0.5O2", "r²SCAN+rVV10": -32.6, "r²SCAN": -49.0, "PBEsol": -49.4, "LDA": -37.6, "HSE06": -58.9}, {"member": "HfO2", "r²SCAN+rVV10": -38.7, "r²SCAN": -55.4, "PBEsol": -54.5, "LDA": -43.6, "HSE06": -63.2}, {"member": "ZrO2", "r²SCAN+rVV10": -29.8, "r²SCAN": -45.3, "PBEsol": -47.1, "LDA": -34.4, "HSE06": -56.8}], "agreement": {"margin": 2.0, "all methods": {"on_each_member's_sign": {"agree": 3, "disagree": 0}, "on_each_pair's_order": {"agree": 3, "disagree": 0}}, "r²SCAN against r²SCAN+rVV10": {"on_each_member's_sign": {"agree": 3, "disagree": 0}, "on_each_pair's_order": {"agree": 3, "disagree": 0}, "mean_difference": -16.2, "mean_absolute_difference_as_percent_of_the_mean_size": 48.1, "mean_absolute_difference_in_changes_between_members_as_percent_of_their_mean_size": 13.5}, "PBEsol against r²SCAN+rVV10": {"on_each_member's_sign": {"agree": 3, "disagree": 0}, "on_each_pair's_order": {"agree": 3, "disagree": 0}, "mean_difference": -16.6, "mean_absolute_difference_as_percent_of_the_mean_size": 49.4, "mean_absolute_difference_in_changes_between_members_as_percent_of_their_mean_size": 16.9}, "LDA against r²SCAN+rVV10": {"on_each_member's_sign": {"agree": 3, "disagree": 0}, "on_each_pair's_order": {"agree": 3, "disagree": 0}, "mean_difference": -4.83, "mean_absolute_difference_as_percent_of_the_mean_size": 14.3, "mean_absolute_difference_in_changes_between_members_as_percent_of_their_mean_size": 4.5}, "HSE06 against r²SCAN+rVV10": {"on_each_member's_sign": {"agree": 3, "disagree": 0}, "on_each_pair's_order": {"agree": 3, "disagree": 0}, "mean_difference": -25.9, "mean_absolute_difference_as_percent_of_the_mean_size": 77.0, "mean_absolute_difference_in_changes_between_members_as_percent_of_their_mean_size": 28.1}}}, {"quantity": "the tetragonal (P4₂/nmc) phase's energy over the polar phase's, in meV per formula unit", "methods_and_checks": ["DFT, from structures that the learned potential PET-MAD proposed. Each semilocal functional has its own relaxations, and any other method is a single point on those of r²SCAN+rVV10. The nearest checks against measurements follow, for r²SCAN+rVV10. The tetragonal phase's energy over the monoclinic's at 0 K, against the heats of that change in hot HfO2 and ZrO2: 28% too high on 2 values (mark 30%); the change is 98% off. This missed our marks. Whether the dopants with which one lab found a high remanent polarisation (Y, La, Sr, Ba, Nd, Sm and Er) favour polar over monoclinic HfO2, at 6.25%, more than those with a low one (Al, Ga, In, Mg, Co and Ni): 42 of 42 pairs go the right way. This met our marks. The order within either group wasn't tested. Which way HfO2's phases move with more Y, Sr, Ba, Mg or Ce, against experiment: 5 of 6 go the right way. This met our marks. The wrong one is Mg's."], "members": [{"member": "Hf0.5Zr0.5O2", "r²SCAN+rVV10": 24.0, "r²SCAN": 29.8, "PBEsol": 23.3, "LDA": 7.7, "HSE06": 26.8}, {"member": "HfO2", "note": "Its own record lists a doubt. Of the Hf and Zr that could have eight bonds in the tetragonal cell, fewer keep them in r²SCAN (53%) than in r²SCAN+rVV10 (99%). So that cell has distorted there, and part of the difference between the functionals is one of structure.", "r²SCAN+rVV10": 45.9, "PBEsol": 43.1, "LDA": 31.9, "HSE06": 43.8}, {"member": "ZrO2", "r²SCAN+rVV10": 1.8, "r²SCAN": 8.5, "PBEsol": 2.6, "LDA": -17.1, "HSE06": 8.3}]}, {"quantity": "the polar phase's gap, in eV", "methods_and_checks": ["DFT, from structures that the learned potential PET-MAD proposed. Each semilocal functional has its own relaxations, and any other method is a single point on those of r²SCAN+rVV10. The gap counts a defect's level. The nearest checks against measurements follow. The HSE06 gap, against a film of Hf0.5Zr0.5O2: 6% too high on 1 value (mark 10%). This met our marks."], "members": [{"member": "Hf0.5Zr0.5O2", "r²SCAN+rVV10": 3.79, "r²SCAN": 3.87, "PBEsol": 3.4, "LDA": 3.36, "HSE06": 4.93}, {"member": "HfO2", "r²SCAN+rVV10": 3.81, "r²SCAN": 3.9, "PBEsol": 3.42, "LDA": 3.36, "HSE06": 4.96}, {"member": "ZrO2", "r²SCAN+rVV10": 3.73, "r²SCAN": 3.81, "PBEsol": 3.34, "LDA": 3.3, "HSE06": 4.85}], "agreement": {"margin": 0.03, "all methods": {"on_each_member's_sign": {"agree": 3, "disagree": 0}, "on_each_pair's_order": {"agree": 2, "disagree": 0, "too_close_to_tell": 1}}, "r²SCAN against r²SCAN+rVV10": {"on_each_member's_sign": {"agree": 3, "disagree": 0}, "on_each_pair's_order": {"agree": 2, "disagree": 0, "too_close_to_tell": 1}, "mean_difference": 0.0833, "mean_absolute_difference_as_percent_of_the_mean_size": 2.2, "mean_absolute_difference_in_changes_between_members_as_percent_of_their_mean_size": 12.5}, "PBEsol against r²SCAN+rVV10": {"on_each_member's_sign": {"agree": 3, "disagree": 0}, "on_each_pair's_order": {"agree": 2, "disagree": 0, "too_close_to_tell": 1}, "mean_difference": -0.39, "mean_absolute_difference_as_percent_of_the_mean_size": 10.3, "mean_absolute_difference_in_changes_between_members_as_percent_of_their_mean_size": 0.0}, "LDA against r²SCAN+rVV10": {"on_each_member's_sign": {"agree": 3, "disagree": 0}, "on_each_pair's_order": {"agree": 2, "disagree": 0, "too_close_to_tell": 1}, "mean_difference": -0.437, "mean_absolute_difference_as_percent_of_the_mean_size": 11.6, "mean_absolute_difference_in_changes_between_members_as_percent_of_their_mean_size": 25.0}, "HSE06 against r²SCAN+rVV10": {"on_each_member's_sign": {"agree": 3, "disagree": 0}, "on_each_pair's_order": {"agree": 2, "disagree": 0, "too_close_to_tell": 1}, "mean_difference": 1.14, "mean_absolute_difference_as_percent_of_the_mean_size": 30.1, "mean_absolute_difference_in_changes_between_members_as_percent_of_their_mean_size": 37.5}}}, {"quantity": "the barrier to uniform reversal by the tetragonal structure, in meV per formula unit", "methods_and_checks": ["DFT, from structures that the learned potential PET-MAD proposed. Each semilocal functional has its own relaxations, and any other method is a single point on those of r²SCAN+rVV10. A barrier is its top over the starting state, so it leaves out the larger climb from any lower structure on the way. Barriers have no measured values. The nearest checks against measurements follow, for r²SCAN+rVV10. The steepest slope of a uniform reversal's energy against its polarisation, on the route where it's least, against the coercive fields along c of (111) HfO2 films with Ce, Y or Zr: 7.7 times as large on 5 values (mark 50%). This missed our marks. Films switch by nuclei and moving walls."], "members": [{"member": "Hf0.5Zr0.5O2", "r²SCAN+rVV10": 45.6, "r²SCAN": 46.6, "PBEsol": 43.8, "LDA": 39.8, "HSE06": 44.3}, {"member": "HfO2", "r²SCAN+rVV10": 65.9, "r²SCAN": 65.9, "PBEsol": 61.9, "LDA": 61.2, "HSE06": 60.7}, {"member": "ZrO2", "r²SCAN+rVV10": 29.9, "r²SCAN": 30.1, "PBEsol": 29.9, "LDA": 25.7, "HSE06": 30.3}], "agreement": {"margin": 2.0, "all methods": {"on_each_member's_sign": {"agree": 3, "disagree": 0}, "on_each_pair's_order": {"agree": 3, "disagree": 0}}, "r²SCAN against r²SCAN+rVV10": {"on_each_member's_sign": {"agree": 3, "disagree": 0}, "on_each_pair's_order": {"agree": 3, "disagree": 0}, "mean_difference": 0.4, "mean_absolute_difference_as_percent_of_the_mean_size": 0.8, "mean_absolute_difference_in_changes_between_members_as_percent_of_their_mean_size": 2.8}, "PBEsol against r²SCAN+rVV10": {"on_each_member's_sign": {"agree": 3, "disagree": 0}, "on_each_pair's_order": {"agree": 3, "disagree": 0}, "mean_difference": -1.93, "mean_absolute_difference_as_percent_of_the_mean_size": 4.1, "mean_absolute_difference_in_changes_between_members_as_percent_of_their_mean_size": 11.1}, "LDA against r²SCAN+rVV10": {"on_each_member's_sign": {"agree": 3, "disagree": 0}, "on_each_pair's_order": {"agree": 3, "disagree": 0}, "mean_difference": -4.9, "mean_absolute_difference_as_percent_of_the_mean_size": 10.4, "mean_absolute_difference_in_changes_between_members_as_percent_of_their_mean_size": 4.4}, "HSE06 against r²SCAN+rVV10": {"on_each_member's_sign": {"agree": 3, "disagree": 0}, "on_each_pair's_order": {"agree": 3, "disagree": 0}, "mean_difference": -2.03, "mean_absolute_difference_as_percent_of_the_mean_size": 4.9, "mean_absolute_difference_in_changes_between_members_as_percent_of_their_mean_size": 15.6}}}, {"quantity": "the barrier to uniform reversal across the cation planes, in meV per formula unit", "methods_and_checks": ["DFT, from structures that the learned potential PET-MAD proposed. Each semilocal functional has its own relaxations, and any other method is a single point on those of r²SCAN+rVV10. A barrier is its top over the starting state, so it leaves out the larger climb from any lower structure on the way. Barriers have no measured values. The nearest checks against measurements follow, for r²SCAN+rVV10. The steepest slope of a uniform reversal's energy against its polarisation, on the route where it's least, against the coercive fields along c of (111) HfO2 films with Ce, Y or Zr: 7.7 times as large on 5 values (mark 50%). This missed our marks. Films switch by nuclei and moving walls."], "members": [{"member": "Hf0.5Zr0.5O2", "r²SCAN+rVV10": 151.0, "r²SCAN": 162.8, "PBEsol": 153.2, "LDA": 150.9, "HSE06": 181.6}, {"member": "HfO2", "r²SCAN+rVV10": 168.5, "r²SCAN": 180.6, "PBEsol": 169.2, "LDA": 166.7, "HSE06": 197.8}, {"member": "ZrO2", "r²SCAN+rVV10": 136.0, "r²SCAN": 147.9, "PBEsol": 139.7, "LDA": 137.3, "HSE06": 168.3}], "agreement": {"margin": 2.0, "all methods": {"on_each_member's_sign": {"agree": 3, "disagree": 0}, "on_each_pair's_order": {"agree": 3, "disagree": 0}}, "r²SCAN against r²SCAN+rVV10": {"on_each_member's_sign": {"agree": 3, "disagree": 0}, "on_each_pair's_order": {"agree": 3, "disagree": 0}, "mean_difference": 11.9, "mean_absolute_difference_as_percent_of_the_mean_size": 7.9, "mean_absolute_difference_in_changes_between_members_as_percent_of_their_mean_size": 0.9}, "PBEsol against r²SCAN+rVV10": {"on_each_member's_sign": {"agree": 3, "disagree": 0}, "on_each_pair's_order": {"agree": 3, "disagree": 0}, "mean_difference": 2.2, "mean_absolute_difference_as_percent_of_the_mean_size": 1.4, "mean_absolute_difference_in_changes_between_members_as_percent_of_their_mean_size": 9.2}, "LDA against r²SCAN+rVV10": {"on_each_member's_sign": {"agree": 3, "disagree": 0}, "on_each_pair's_order": {"agree": 3, "disagree": 0}, "mean_difference": -0.2, "mean_absolute_difference_as_percent_of_the_mean_size": 0.7, "mean_absolute_difference_in_changes_between_members_as_percent_of_their_mean_size": 9.5}, "HSE06 against r²SCAN+rVV10": {"on_each_member's_sign": {"agree": 3, "disagree": 0}, "on_each_pair's_order": {"agree": 3, "disagree": 0}, "mean_difference": 30.7, "mean_absolute_difference_as_percent_of_the_mean_size": 20.2, "mean_absolute_difference_in_changes_between_members_as_percent_of_their_mean_size": 9.2}}}, {"quantity": "the barrier on the lowest free path found, in meV per formula unit", "methods_and_checks": ["DFT, from structures that the learned potential PET-MAD proposed. Each semilocal functional has its own relaxations, and any other method is a single point on those of r²SCAN+rVV10. A barrier is its top over the starting state, so it leaves out the larger climb from any lower structure on the way. On a free path the rows of atoms needn't reverse in step, so its barrier depends on the cell's size. The main method is r²SCAN+rVV10. The other methods have only the saddle that is highest in the main one. Barriers have no measured values. The nearest checks against measurements follow, for r²SCAN+rVV10. The steepest slope of a uniform reversal's energy against its polarisation, on the route where it's least, against the coercive fields along c of (111) HfO2 films with Ce, Y or Zr: 7.7 times as large on 5 values (mark 50%). This missed our marks. Films switch by nuclei and moving walls."], "members": [{"member": "Hf0.5Zr0.5O2", "r²SCAN+rVV10": 41.3, "r²SCAN": 42.0, "PBEsol": 39.3, "LDA": 34.9, "HSE06": 40.0}, {"member": "HfO2", "r²SCAN+rVV10": 53.7, "r²SCAN": 58.0, "PBEsol": 52.6, "LDA": 52.0, "HSE06": 63.1}, {"member": "ZrO2", "r²SCAN+rVV10": 27.0, "r²SCAN": 27.5, "PBEsol": 26.9, "LDA": 21.8, "HSE06": 27.5}], "agreement": {"margin": 2.0, "all methods": {"on_each_member's_sign": {"agree": 3, "disagree": 0}, "on_each_pair's_order": {"agree": 3, "disagree": 0}}, "r²SCAN against r²SCAN+rVV10": {"on_each_member's_sign": {"agree": 3, "disagree": 0}, "on_each_pair's_order": {"agree": 3, "disagree": 0}, "mean_difference": 1.83, "mean_absolute_difference_as_percent_of_the_mean_size": 4.5, "mean_absolute_difference_in_changes_between_members_as_percent_of_their_mean_size": 14.2}, "PBEsol against r²SCAN+rVV10": {"on_each_member's_sign": {"agree": 3, "disagree": 0}, "on_each_pair's_order": {"agree": 3, "disagree": 0}, "mean_difference": -1.07, "mean_absolute_difference_as_percent_of_the_mean_size": 2.6, "mean_absolute_difference_in_changes_between_members_as_percent_of_their_mean_size": 7.1}, "LDA against r²SCAN+rVV10": {"on_each_member's_sign": {"agree": 3, "disagree": 0}, "on_each_pair's_order": {"agree": 3, "disagree": 0}, "mean_difference": -4.43, "mean_absolute_difference_as_percent_of_the_mean_size": 10.9, "mean_absolute_difference_in_changes_between_members_as_percent_of_their_mean_size": 17.6}, "HSE06 against r²SCAN+rVV10": {"on_each_member's_sign": {"agree": 3, "disagree": 0}, "on_each_pair's_order": {"agree": 3, "disagree": 0}, "mean_difference": 2.87, "mean_absolute_difference_as_percent_of_the_mean_size": 9.2, "mean_absolute_difference_in_changes_between_members_as_percent_of_their_mean_size": 40.1}}}, {"quantity": "the polarisation that reverses by the tetragonal structure, in μC/cm²", "methods_and_checks": ["DFT, from structures that the learned potential PET-MAD proposed. Each semilocal functional has its own relaxations, and any other method is a single point on those of r²SCAN+rVV10. The nearest checks against measurements follow, for r²SCAN+rVV10. The polarisation by the tetragonal route, against spontaneous ones inferred from Y-doped HfO2 films: 12% off on 3 values (mark 20%). This met our marks. That polarisation, against √3 times the remanent one of (111) HfO2 films with Ce, Y or Zr: 2.1 times as large on 5 values (mark 20%); the changes are 46% off; 2 of 2 go the right way. This missed our marks. A remanent value counts only the part of a film that is polar and switches."], "members": [{"member": "Hf0.5Zr0.5O2", "r²SCAN+rVV10": 49.3, "r²SCAN": 47.8, "PBEsol": 50.0, "LDA": 51.9}, {"member": "HfO2", "r²SCAN+rVV10": 49.7, "r²SCAN": 48.1, "PBEsol": 50.1, "LDA": 52.3}, {"member": "ZrO2", "r²SCAN+rVV10": 48.8, "r²SCAN": 47.1, "PBEsol": 49.6, "LDA": 51.2}], "agreement": {"margin": 0.3, "all methods": {"on_each_member's_sign": {"agree": 3, "disagree": 0}, "on_each_pair's_order": {"agree": 2, "disagree": 0, "too_close_to_tell": 1}}, "r²SCAN against r²SCAN+rVV10": {"on_each_member's_sign": {"agree": 3, "disagree": 0}, "on_each_pair's_order": {"agree": 2, "disagree": 0, "too_close_to_tell": 1}, "mean_difference": -1.6, "mean_absolute_difference_as_percent_of_the_mean_size": 3.2, "mean_absolute_difference_in_changes_between_members_as_percent_of_their_mean_size": 22.2}, "PBEsol against r²SCAN+rVV10": {"on_each_member's_sign": {"agree": 3, "disagree": 0}, "on_each_pair's_order": {"agree": 2, "disagree": 0, "too_close_to_tell": 1}, "mean_difference": 0.633, "mean_absolute_difference_as_percent_of_the_mean_size": 1.3, "mean_absolute_difference_in_changes_between_members_as_percent_of_their_mean_size": 44.4}, "LDA against r²SCAN+rVV10": {"on_each_member's_sign": {"agree": 3, "disagree": 0}, "on_each_pair's_order": {"agree": 3, "disagree": 0}, "mean_difference": 2.53, "mean_absolute_difference_as_percent_of_the_mean_size": 5.1, "mean_absolute_difference_in_changes_between_members_as_percent_of_their_mean_size": 22.2}}}, {"quantity": "the polarisation that reverses across the cation planes, in μC/cm²", "methods_and_checks": ["DFT, from structures that the learned potential PET-MAD proposed. Each semilocal functional has its own relaxations, and any other method is a single point on those of r²SCAN+rVV10. The nearest checks against measurements follow, for r²SCAN+rVV10. The polarisation by the tetragonal route, against spontaneous ones inferred from Y-doped HfO2 films: 12% off on 3 values (mark 20%). This met our marks. That polarisation, against √3 times the remanent one of (111) HfO2 films with Ce, Y or Zr: 2.1 times as large on 5 values (mark 20%); the changes are 46% off; 2 of 2 go the right way. This missed our marks. A remanent value counts only the part of a film that is polar and switches."], "members": [{"member": "Hf0.5Zr0.5O2", "r²SCAN+rVV10": 66.5, "r²SCAN": 67.6, "PBEsol": 66.3, "LDA": 66.3}, {"member": "HfO2", "r²SCAN+rVV10": 67.3, "r²SCAN": 68.3, "PBEsol": 67.0, "LDA": 66.8}, {"member": "ZrO2", "r²SCAN+rVV10": 66.4, "r²SCAN": 67.6, "PBEsol": 66.2, "LDA": 66.4}], "agreement": {"margin": 0.3, "all methods": {"on_each_member's_sign": {"agree": 3, "disagree": 0}, "on_each_pair's_order": {"agree": 2, "disagree": 0, "too_close_to_tell": 1}}, "r²SCAN against r²SCAN+rVV10": {"on_each_member's_sign": {"agree": 3, "disagree": 0}, "on_each_pair's_order": {"agree": 2, "disagree": 0, "too_close_to_tell": 1}, "mean_difference": 1.1, "mean_absolute_difference_as_percent_of_the_mean_size": 1.6, "mean_absolute_difference_in_changes_between_members_as_percent_of_their_mean_size": 22.2}, "PBEsol against r²SCAN+rVV10": {"on_each_member's_sign": {"agree": 3, "disagree": 0}, "on_each_pair's_order": {"agree": 2, "disagree": 0, "too_close_to_tell": 1}, "mean_difference": -0.233, "mean_absolute_difference_as_percent_of_the_mean_size": 0.3, "mean_absolute_difference_in_changes_between_members_as_percent_of_their_mean_size": 11.1}, "LDA against r²SCAN+rVV10": {"on_each_member's_sign": {"agree": 3, "disagree": 0}, "on_each_pair's_order": {"agree": 2, "disagree": 0, "too_close_to_tell": 1}, "mean_difference": -0.233, "mean_absolute_difference_as_percent_of_the_mean_size": 0.3, "mean_absolute_difference_in_changes_between_members_as_percent_of_their_mean_size": 55.6}}}]}